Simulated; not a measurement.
{"material": "In₀.₁₈₇₅Ga₀.₈₁₂₅N/In₀.₂₅Al₀.₅Ga₀.₂₅N on In₀.₁₈₇₅Ga₀.₈₁₂₅N(0001)", "family": "junctions of wurtzite nitrides and oxides", "design": {"substrate": "In0.1875Ga0.8125N", "face": "0001", "first": "In0.1875Ga0.8125N", "second": "In0.25Al0.5Ga0.25N"}, "junction": "In₀.₁₈₇₅Ga₀.₈₁₂₅N/In₀.₂₅Al₀.₅Ga₀.₂₅N on In₀.₁₈₇₅Ga₀.₈₁₂₅N(0001)", "substrate": "In0.1875Ga0.8125N", "face": "0001", "method": "VASP 6.6.1, with our DFT code for larger cells. Each layer is strained to the substrate's lattice and relaxed in r²SCAN+rVV10. Its band edges are HSE06's, plus the shift that spin–orbit coupling gives the valence edge in r²SCAN. A superlattice of the two, relaxed in r²SCAN, lines them up. An alloy's conduction edge is the centre of its lowest unfolded valley. For both layers, our DFT code then relaxed the small cell and several random ones of 256 atoms in r²SCAN+rVV10, under the same strain, and calculated their levels in HSE06. The random cells' mean edges take the place of the small cell's. They are lined up with that cell by the mean potential at their atoms. The two programs' energies are matched at the small cell's highest filled and lowest empty levels, and our DFT code's unfolded weights are scaled to match VASP's in the small cell. The superlattice, the spin–orbit shift and the structures that are shown are the small cell's.", "check_against_measurements": {"summary": "Against ten measured wurtzite junctions, all with GaN or ZnO as one side, changes in the barrier for holes were worse than predicting none. That comes from ScAlN on GaN, which missed a second-hand value (Jin et al., 2020, as quoted by Lonergan et al., 2026) by 0.79 eV. Our DFT code gives the same barrier within 0.01, and the cause is unchecked. Scandium was left out of these rules after that was seen. The other nine missed by 0.07 on average, where their measured barriers average only 0.11 and none is over 0.25, so they miss the bar too. Of four barriers for electrons, two came out at about half the measured value, and one at over twice it. Larger barriers are unchecked, and the gaps weren't scored.", "properties": {"barrier for electrons": {"bar": "missed, with only four measured junctions against the six needed, which were 0.18 eV off on barriers that average 0.33", "least_change_taken_as_resolved": "0.35 eV"}, "barrier for holes": {"bar": "missed, with an error in a change of 0.25 eV, or 0.09 without one junction with scandium, where predicting no change has 0.17 and the bar is half of that", "least_change_taken_as_resolved": "0.35 eV"}}, "failed": {"barrier for holes, counting one junction with scandium, which was then left out of the family": "an error in a change of 0.25 eV, against a bar of 0.09 and 0.17 for predicting no change"}}, "limits": "The atoms are at rest and the interfaces abrupt. Each layer is taken as coherent and uniform, whether or not it could be grown so. This method's gaps are mostly too small, by up to about 0.3 eV in cubic III–V compounds, 0.5 in cubic II–VI ones and 0.9 in ZnO, so it can close a narrow gap that is really open. On this polar face the layers' polarisation gives them fields. The barriers are the steps at the interfaces, without those. In both layers, the small cell lines indium up in a chain, which tends to lift and split its top valence levels. That is why the edges are from larger cells. The splitting and the structures that are shown, the superlattice's too, have the chain, and aren't the random alloy's. The random cells' standard errors are only from the scatter between them, and their edges aren't known to have converged with their size. In the second layer, the highest level of some random cells is a tail state with little of Γ's weight, and their band itself lies lower. The line-up is the mean over two cuts of the alloy's cell, of which the first is shown. The check against measurements was made without the larger cells, so it doesn't test that step.", "definition": "A barrier is the step in energy that a carrier meets in passing from the first layer into the second, as the mean of the superlattice's two interfaces. For electrons it is the second layer's conduction edge less the first's, and for holes the first layer's valence edge less the second's.", "barriers_eV": {"HSE06": {"electrons": 0.34, "holes": 0.259}, "HSE06 with spin–orbit coupling": {"electrons": 0.34, "holes": 0.257}}, "alignment_as_calculated": "of type I, with both carriers in the first layer, though its smaller barrier is near enough to zero for the method's error to change the type", "fields_along_0001_in_the_superlattices_layers_MV_per_cm": [-1.3, 2.0], "first_layer": {"material": "In0.1875Ga0.8125N", "cell": "one special quasirandom structure of 32 atoms, and 6 random cells of 256 for its edges", "unstrained_a_by_Vegards_law_A": 3.25, "mean_strain_in_plane_percent": 0.0, "strain_along_growth_axis_percent": 0.16, "mean_tensile_stress_in_plane_GPa": 0.3, "mean_bond_lengths_A": {"Ga–N": 1.962, "In–N": 2.109}, "band_gap_eV": {"HSE06": 2.477, "HSE06 with spin–orbit coupling": 2.48}, "standard_errors_of_the_random_cells_mean_eV": {"valence_edge": 0.005, "conduction_edge": 0.004, "gap": 0.009}, "small_cells_HSE06_valleys_above_its_own_conduction_edge_eV": {"Γ": [0.0], "U": [2.55, 2.53, 2.55], "M": [3.55, 3.55, 3.55], "K": [3.62]}, "small_cells_r2SCAN_splitting_of_top_two_valence_bands_by_strain_and_its_low_symmetry_eV": 0.071, "small_cells_own_highest_level_above_the_valence_edge_eV": 0.078, "structure_before_relaxing": {"cell_A": [[6.5, 0.0, 0.0], [-3.25, 5.629, 0.0], [0.0, 0.0, 10.562]], "symbols": ["In", "N", "Ga", "N", "Ga", "N", "Ga", "N", "Ga", "N", "Ga", "N", "Ga", "N", "Ga", "N", "In", "N", "Ga", "N", "Ga", "N", "Ga", "N", "Ga", "N", "In", "N", "Ga", "N", "Ga", "N"], "positions_A": [[-0.0, 1.876, 1.32], [-0.0, 1.876, 3.301], [1.625, 0.938, 3.961], [1.625, 0.938, 0.66], [-0.0, 1.876, 6.601], [-0.0, 1.876, 8.582], [1.625, 0.938, 9.242], [1.625, 0.938, 5.941], [-1.625, 4.691, 1.32], [-1.625, 4.691, 3.301], [-0.0, 3.753, 3.961], [-0.0, 3.753, 0.66], [-1.625, 4.691, 6.601], [-1.625, 4.691, 8.582], [-0.0, 3.753, 9.242], [-0.0, 3.753, 5.941], [3.25, 1.876, 1.32], [3.25, 1.876, 3.301], [4.875, 0.938, 3.961], [4.875, 0.938, 0.66], [3.25, 1.876, 6.601], [3.25, 1.876, 8.582], [4.875, 0.938, 9.242], [4.875, 0.938, 5.941], [1.625, 4.691, 1.32], [1.625, 4.691, 3.301], [3.25, 3.753, 3.961], [3.25, 3.753, 0.66], [1.625, 4.691, 6.601], [1.625, 4.691, 8.582], [3.25, 3.753, 9.242], [3.25, 3.753, 5.941]]}, "structure_after_relaxing": {"cell_A": [[6.5, 0.0, 0.0], [-3.25, 5.629, 0.0], [0.0, 0.0, 10.579]], "symbols": ["In", "N", "Ga", "N", "Ga", "N", "Ga", "N", "Ga", "N", "Ga", "N", "Ga", "N", "Ga", "N", "In", "N", "Ga", "N", "Ga", "N", "Ga", "N", "Ga", "N", "In", "N", "Ga", "N", "Ga", "N"], "positions_A": [[-0.0, 1.873, 1.346], [0.0, 1.874, 3.492], [1.637, 0.916, 4.039], [1.61, 0.831, 0.522], [0.0, 1.882, 6.599], [-0.0, 1.887, 8.569], [1.617, 0.924, 9.184], [1.628, 0.923, 6.005], [-1.608, 4.708, 1.26], [-1.525, 4.757, 3.239], [0.0, 3.787, 3.985], [0.0, 3.848, 0.592], [-1.613, 4.686, 6.651], [-1.618, 4.68, 8.59], [-0.0, 3.76, 9.22], [-0.0, 3.766, 5.962], [3.25, 1.857, 1.296], [3.25, 1.766, 3.424], [4.863, 0.916, 4.039], [4.889, 0.831, 0.522], [3.25, 1.866, 6.65], [3.25, 1.878, 8.611], [4.883, 0.924, 9.184], [4.872, 0.923, 6.005], [1.608, 4.708, 1.26], [1.526, 4.757, 3.239], [3.25, 3.787, 3.992], [3.25, 3.862, 0.618], [1.613, 4.686, 6.651], [1.618, 4.68, 8.59], [3.25, 3.769, 9.221], [3.25, 3.754, 6.121]]}}, "second_layer": {"material": "In0.25Al0.5Ga0.25N", "cell": "one special quasirandom structure of 32 atoms, and 6 random cells of 256 for its edges", "unstrained_a_by_Vegards_law_A": 3.232, "mean_strain_in_plane_percent": 0.56, "strain_along_growth_axis_percent": 0.13, "mean_tensile_stress_in_plane_GPa": 2.8, "mean_bond_lengths_A": {"Al–N": 1.925, "Ga–N": 1.968, "In–N": 2.113}, "band_gap_eV": {"HSE06": 3.075, "HSE06 with spin–orbit coupling": 3.077}, "standard_errors_of_the_random_cells_mean_eV": {"valence_edge": 0.015, "conduction_edge": 0.006, "gap": 0.019}, "small_cells_HSE06_valleys_above_its_own_conduction_edge_eV": {"Γ": [0.0], "U": [2.19, 2.12, 2.14], "K": [2.93], "M": [3.07, 2.96, 2.97]}, "small_cells_r2SCAN_splitting_of_top_two_valence_bands_by_strain_and_its_low_symmetry_eV": 0.085, "small_cells_own_highest_level_above_the_valence_edge_eV": 0.174, "structure_before_relaxing": {"cell_A": [[6.5, 0.0, 0.0], [-3.25, 5.629, 0.0], [0.0, 0.0, 10.383]], "symbols": ["In", "N", "Al", "N", "Ga", "N", "Al", "N", "Ga", "N", "Al", "N", "In", "N", "Al", "N", "In", "N", "Ga", "N", "Al", "N", "Al", "N", "Ga", "N", "In", "N", "Al", "N", "Al", "N"], "positions_A": [[-0.0, 1.876, 1.298], [-0.0, 1.876, 3.245], [1.625, 0.938, 3.894], [1.625, 0.938, 0.649], [-0.0, 1.876, 6.49], [-0.0, 1.876, 8.436], [1.625, 0.938, 9.085], [1.625, 0.938, 5.841], [-1.625, 4.691, 1.298], [-1.625, 4.691, 3.245], [-0.0, 3.753, 3.894], [-0.0, 3.753, 0.649], [-1.625, 4.691, 6.49], [-1.625, 4.691, 8.436], [-0.0, 3.753, 9.085], [-0.0, 3.753, 5.841], [3.25, 1.876, 1.298], [3.25, 1.876, 3.245], [4.875, 0.938, 3.894], [4.875, 0.938, 0.649], [3.25, 1.876, 6.49], [3.25, 1.876, 8.436], [4.875, 0.938, 9.085], [4.875, 0.938, 5.841], [1.625, 4.691, 1.298], [1.625, 4.691, 3.245], [3.25, 3.753, 3.894], [3.25, 3.753, 0.649], [1.625, 4.691, 6.49], [1.625, 4.691, 8.436], [3.25, 3.753, 9.085], [3.25, 3.753, 5.841]]}, "structure_after_relaxing": {"cell_A": [[6.5, 0.0, 0.0], [-3.25, 5.629, 0.0], [0.0, 0.0, 10.432]], "symbols": ["In", "N", "Al", "N", "Ga", "N", "Al", "N", "Ga", "N", "Al", "N", "In", "N", "Al", "N", "In", "N", "Ga", "N", "Al", "N", "Al", "N", "Ga", "N", "In", "N", "Al", "N", "Al", "N"], "positions_A": [[-0.015, 1.866, 1.309], [0.028, 1.89, 3.462], [1.641, 0.943, 3.957], [1.609, 0.84, 0.503], [0.026, 1.898, 6.509], [0.003, 1.889, 8.502], [1.617, 0.928, 9.081], [1.67, 1.061, 5.849], [-1.608, 4.711, 1.234], [-1.495, 4.775, 3.265], [0.021, 3.776, 3.902], [0.003, 3.844, 0.563], [-1.594, 4.688, 6.537], [-1.625, 4.677, 8.652], [0.004, 3.761, 9.109], [0.15, 3.736, 5.8], [3.263, 1.854, 1.251], [3.229, 1.742, 3.376], [4.861, 0.915, 4.001], [4.889, 0.824, 0.446], [3.232, 1.874, 6.569], [3.237, 1.87, 8.493], [4.872, 0.917, 9.014], [4.84, 0.907, 5.992], [1.606, 4.713, 1.224], [1.493, 4.747, 3.199], [3.233, 3.775, 3.916], [3.243, 3.861, 0.58], [1.616, 4.671, 6.568], [1.604, 4.674, 8.47], [3.23, 3.762, 9.092], [3.12, 3.678, 6.05]]}}, "superlattice_before_relaxing": {"cell_A": [[6.5, 0.0, 0.0], [-3.25, 5.629, 0.0], [0.0, 0.0, 31.516]], "symbols": ["In", "N", "Ga", "N", "Ga", "N", "Ga", "N", "Ga", "N", "Ga", "N", "Ga", "N", "Ga", "N", "In", "N", "Ga", "N", "Ga", "N", "Ga", "N", "Ga", "N", "In", "N", "Ga", "N", "Ga", "N", "In", "N", "Ga", "N", "Ga", "N", "Ga", "N", "In", "N", "Ga", "N", "Ga", "N", "In", "N", "In", "N", "Al", "N", "Ga", "N", "Al", "N", "Ga", "N", "Al", "N", "In", "N", "Al", "N", "In", "N", "Ga", "N", "Al", "N", "Al", "N", "Ga", "N", "In", "N", "Al", "N", "Al", "N", "In", "N", "Al", "N", "Ga", "N", "Al", "N", "In", "N", "Ga", "N", "Ga", "N", "In", "N"], "positions_A": [[-0.0, 1.873, 1.346], [0.0, 1.874, 3.492], [1.637, 0.916, 4.039], [1.61, 0.831, 0.522], [-0.0, 1.882, 6.599], [-0.0, 1.887, 8.569], [1.617, 0.924, 9.184], [1.628, 0.923, 6.005], [-1.608, 4.708, 1.26], [-1.525, 4.757, 3.239], [0.0, 3.787, 3.985], [0.0, 3.848, 0.592], [-1.613, 4.686, 6.651], [-1.618, 4.68, 8.59], [-0.0, 3.76, 9.22], [-0.0, 3.766, 5.962], [3.25, 1.857, 1.296], [3.25, 1.766, 3.424], [4.863, 0.916, 4.039], [4.889, 0.831, 0.522], [3.25, 1.866, 6.65], [3.25, 1.878, 8.611], [4.883, 0.924, 9.184], [4.872, 0.923, 6.005], [1.608, 4.708, 1.26], [1.526, 4.757, 3.239], [3.25, 3.787, 3.992], [3.25, 3.862, 0.618], [1.613, 4.686, 6.651], [1.618, 4.68, 8.59], [3.25, 3.769, 9.221], [3.25, 3.754, 6.121], [-0.0, 1.873, 11.924], [0.0, 1.874, 14.071], [1.637, 0.916, 14.618], [1.61, 0.831, 11.101], [-1.608, 4.708, 11.838], [-1.525, 4.757, 13.818], [0.0, 3.787, 14.563], [0.0, 3.848, 11.17], [3.25, 1.857, 11.874], [3.25, 1.766, 14.003], [4.863, 0.916, 14.618], [4.889, 0.831, 11.101], [1.608, 4.708, 11.838], [1.526, 4.757, 13.818], [3.25, 3.787, 14.571], [3.25, 3.862, 11.196], [-0.015, 1.866, 17.177], [0.028, 1.89, 19.33], [1.641, 0.943, 19.825], [1.609, 0.84, 16.371], [0.026, 1.898, 22.376], [0.003, 1.889, 24.37], [1.617, 0.928, 24.949], [1.67, 1.061, 21.717], [-1.608, 4.711, 17.102], [-1.495, 4.775, 19.133], [0.021, 3.776, 19.77], [0.003, 3.844, 16.431], [-1.594, 4.688, 22.405], [-1.625, 4.677, 24.52], [0.004, 3.761, 24.977], [0.15, 3.736, 21.668], [3.263, 1.854, 17.119], [3.229, 1.742, 19.244], [4.861, 0.915, 19.869], [4.889, 0.824, 16.314], [3.232, 1.874, 22.437], [3.237, 1.87, 24.361], [4.872, 0.917, 24.882], [4.84, 0.907, 21.86], [1.606, 4.713, 17.092], [1.493, 4.747, 19.067], [3.233, 3.775, 19.784], [3.243, 3.861, 16.448], [1.616, 4.671, 22.435], [1.604, 4.674, 24.338], [3.23, 3.762, 24.96], [3.12, 3.678, 21.917], [-0.015, 1.866, 27.609], [0.028, 1.89, 29.761], [1.641, 0.943, 30.257], [1.609, 0.84, 26.803], [-1.608, 4.711, 27.534], [-1.495, 4.775, 29.565], [0.021, 3.776, 30.202], [0.003, 3.844, 26.863], [3.263, 1.854, 27.55], [3.229, 1.742, 29.675], [4.861, 0.915, 30.301], [4.889, 0.824, 26.746], [1.606, 4.713, 27.523], [1.493, 4.747, 29.498], [3.233, 3.775, 30.216], [3.243, 3.861, 26.88]]}, "superlattice_after_relaxing": {"cell_A": [[6.5, 0.0, 0.0], [-3.25, 5.629, 0.0], [0.0, 0.0, 31.516]], "symbols": ["In", "N", "Ga", "N", "Ga", "N", "Ga", "N", "Ga", "N", "Ga", "N", "Ga", "N", "Ga", "N", "In", "N", "Ga", "N", "Ga", "N", "Ga", "N", "Ga", "N", "In", "N", "Ga", "N", "Ga", "N", "In", "N", "Ga", "N", "Ga", "N", "Ga", "N", "In", "N", "Ga", "N", "Ga", "N", "In", "N", "In", "N", "Al", "N", "Ga", "N", "Al", "N", "Ga", "N", "Al", "N", "In", "N", "Al", "N", "In", "N", "Ga", "N", "Al", "N", "Al", "N", "Ga", "N", "In", "N", "Al", "N", "Al", "N", "In", "N", "Al", "N", "Ga", "N", "Al", "N", "In", "N", "Ga", "N", "Ga", "N", "In", "N"], "positions_A": [[0.007, 1.887, 1.324], [0.0, 1.878, 3.484], [1.631, 0.924, 4.059], [1.602, 0.795, 0.521], [-0.001, 1.882, 6.598], [0.001, 1.888, 8.557], [1.622, 0.927, 9.15], [1.624, 0.927, 6.012], [-1.59, 4.708, 1.333], [-1.51, 4.764, 3.291], [-0.003, 3.777, 4.018], [-0.004, 3.869, 0.557], [-1.617, 4.688, 6.634], [-1.617, 4.685, 8.566], [0.002, 3.765, 9.178], [-0.001, 3.761, 5.977], [3.233, 1.811, 1.338], [3.246, 1.762, 3.459], [4.865, 0.925, 4.053], [4.889, 0.805, 0.583], [3.25, 1.87, 6.633], [3.252, 1.881, 8.587], [4.882, 0.927, 9.152], [4.876, 0.928, 6.009], [1.58, 4.702, 1.345], [1.506, 4.759, 3.299], [3.25, 3.788, 3.981], [3.245, 3.856, 0.843], [1.616, 4.688, 6.632], [1.62, 4.686, 8.565], [3.251, 3.772, 9.177], [3.25, 3.756, 6.111], [0.004, 1.886, 11.857], [0.008, 1.892, 14.0], [1.636, 0.899, 14.5], [1.619, 0.837, 11.064], [-1.608, 4.706, 11.77], [-1.526, 4.744, 13.733], [0.004, 3.807, 14.485], [0.004, 3.856, 11.117], [3.252, 1.875, 11.827], [3.255, 1.793, 13.96], [4.877, 0.902, 14.491], [4.888, 0.837, 11.067], [1.616, 4.705, 11.772], [1.54, 4.742, 13.737], [3.26, 3.815, 14.55], [3.253, 3.868, 11.139], [0.005, 1.873, 17.187], [0.033, 1.889, 19.349], [1.641, 0.947, 19.877], [1.614, 0.79, 16.416], [0.021, 1.892, 22.41], [-0.002, 1.888, 24.38], [1.616, 0.931, 24.943], [1.665, 1.063, 21.752], [-1.578, 4.706, 17.232], [-1.481, 4.775, 19.22], [0.024, 3.763, 19.835], [0.001, 3.863, 16.456], [-1.6, 4.686, 22.415], [-1.629, 4.68, 24.518], [0.002, 3.764, 24.965], [0.149, 3.726, 21.711], [3.262, 1.811, 17.176], [3.227, 1.731, 19.293], [4.863, 0.917, 19.911], [4.902, 0.794, 16.402], [3.23, 1.874, 22.455], [3.236, 1.872, 24.363], [4.866, 0.918, 24.89], [4.839, 0.906, 21.883], [1.595, 4.705, 17.195], [1.478, 4.744, 19.141], [3.23, 3.766, 19.806], [3.264, 3.861, 16.7], [1.616, 4.67, 22.453], [1.603, 4.679, 24.34], [3.227, 3.763, 24.951], [3.116, 3.675, 21.934], [-0.014, 1.882, 27.579], [0.035, 1.914, 29.725], [1.627, 0.902, 30.182], [1.608, 0.849, 26.785], [-1.615, 4.709, 27.485], [-1.503, 4.767, 29.468], [-0.008, 3.807, 30.162], [0.001, 3.85, 26.83], [3.252, 1.869, 27.542], [3.212, 1.768, 29.671], [4.866, 0.904, 30.19], [4.879, 0.832, 26.748], [1.603, 4.707, 27.495], [1.493, 4.727, 29.455], [3.249, 3.811, 30.216], [3.236, 3.862, 26.849]]}, "run_times": ["r²SCAN+rVV10 relaxation of the 32-atom cell in our DFT code, 2 runs (32 atoms): 16 to 23 s each on 16 vCPUs (Intel Xeon).", "HSE06 levels of the 32-atom cell in our DFT code, 2 runs (32 atoms): 50 to 63 s each on 16 vCPUs (Intel Xeon).", "r²SCAN+rVV10 relaxation of a random cell of 256 atoms in our DFT code, 12 runs (256 atoms): 145 to 496 s each on 32 vCPUs (AMD EPYC, Intel Xeon).", "HSE06 levels of a random cell of 256 atoms in our DFT code, 12 runs (256 atoms): 113 to 612 s each on 32 vCPUs (AMD EPYC, Intel Xeon)."]}